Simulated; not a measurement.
{"formula": "La2Ag2Zn15", "space_group": "R-3m", "property": "electric field gradients and quadrupole couplings", "method": {"name": "r²SCAN", "program": "dft", "known_error": "In our tests on 74 crystals, 83 quadrupole couplings of various elements lay typically 10% from the measured ones, and within 25% four times in five, though small ones can be far off."}, "notes": ["The gradients are for atoms at rest. Vzz is the tensor's principal value of largest size. A coupling is the size of eQVzz/h, for the isotope's tabulated quadrupole moment Q (Stone, IAEA, INDC(NDS)-0833, 2021). A site's number counts its element's sites in the structure's order."], "caution": "Some of these results are doubtful; see the notes after them.", "structure": {"cell": {"a": 9.089, "c": 13.26}, "sites": [["La", "6c", 0, 0, 0.3415], ["Ag", "6c", 0, 0, 0.1053], ["Zn", "9d", 0.5, 0, 0.5], ["Zn", "18f", 0.2898, 0, 0], ["Zn", "18h", 0.1638, 0.8362, 0.4891]], "relaxed_in": "r²SCAN", "starting_structure": "a calculated one from the Alexandria database"}, "values": {"sites": {"La": {"Vzz_1e21_V_per_m2": -1.6, "asymmetry": 0.0, "Vzz_axis": "along c (towards a neighbouring Ag)", "isotope": "139La", "quadrupole_coupling_size_MHz": 7.98, "highest_NQR_line_MHz": 1.71}, "Ag": {"Vzz_1e21_V_per_m2": 2.21, "asymmetry": 0.0}, "Zn1": {"Vzz_1e21_V_per_m2": 1.86, "asymmetry": 0.3, "isotope": "67Zn", "quadrupole_coupling_size_MHz": 5.48, "highest_NQR_line_MHz": 1.62}, "Zn2": {"Vzz_1e21_V_per_m2": -3.27, "asymmetry": 0.64, "isotope": "67Zn", "quadrupole_coupling_size_MHz": 9.65, "highest_NQR_line_MHz": 2.71}, "Zn3": {"Vzz_1e21_V_per_m2": 1.33, "asymmetry": 0.35, "isotope": "67Zn", "quadrupole_coupling_size_MHz": 3.91, "highest_NQR_line_MHz": 1.15}}}, "ground_state": {"method": "r²SCAN", "program": "dft", "energy_above_hull_meV_per_atom": 0, "magnetic_order": "none"}, "notes_on_the_results": {"notes": ["At Ag, Zn1, Zn2 and Zn3, a coarser mesh of k-points may change the gradient by up to a quarter, or by 0.04 × 10²¹ V/m² where it is small."]}, "run_times": {"this_property": ["r²SCAN single point with electric field gradients, 2 runs (19 atoms): 17 s (7×7×7 k-mesh) and 27 s (720 k-points) on 16 vCPUs (AMD EPYC)."]}}